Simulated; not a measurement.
{"formula": "Ni2HfGa", "space_group": "Fm-3m", "property": "relaxed structure and ground state", "method": {"name": "PBEsol", "program": "dft", "in_general": "The crystal is relaxed with density functional theory in a plane-wave PAW code, using PBEsol, a GGA functional, with spin. DFT starts from a learned potential's guess (PET-MAD or PET-OMat) where that lies near the starting structure, and from the starting structure too where the guess goes far. A few collinear magnetic orders are tried wherever a moment survives, and the relaxation keeps the starting symmetry unless such an order lowers it. All this is at 0 K, for perfectly ordered crystals, without zero-point energy, spin–orbit coupling, a Hubbard U or long-range dispersion forces."}, "values": {"volume_Å3_per_atom": 13.51, "density_g_per_cm3": 11.23, "formation_energy_eV_per_atom": -0.579, "band_gap_eV": 0.0, "magnetic_order": "none"}, "structure": {"cell": {"a": 6.002}, "sites": [["Ni", "8c", 0.25, 0.25, 0.25], ["Hf", "4a", 0, 0, 0], ["Ga", "4b", 0.5, 0.5, 0.5]], "relaxed_in": "PBEsol", "starting_structure": "a measured one from the Crystallography Open Database", "before_relaxation": {"space_group": "Fm-3m", "cell": {"a": 6.045}, "sites": [["Ni", "8c", 0.25, 0.25, 0.25], ["Hf", "4a", 0, 0, 0], ["Ga", "4b", 0.5, 0.5, 0.5]]}}, "measured": ["Measured at an unlisted temperature: a = 6.045 Å (Materials Letters 1, 90, 1983; COD 1523077). The relaxed volume is 2.1% smaller."], "notes_on_the_results": {"notes": ["Relaxed Ni₂HfGa: space group Fm-3m, 4 atoms in the primitive cell, 13.51 Å³ per atom, 11.23 g/cm³", "Neighbours: Ni has 4 Hf at 2.60 Å, 4 Ga at 2.60 Å and 6 Ni at 3.00 Å. Hf has 8 Ni at 2.60 Å and 6 Ga at 3.00 Å. Ga has 8 Ni at 2.60 Å and 6 Hf at 3.00 Å.", "Formation energy: −0.579 eV per atom, from ferromagnetic fcc Ni (space group Fm-3m), hcp Hf (space group P6_3/mmc) and α-Ga (space group Cmce).", "Magnetism: no moments. No lower state came from starting with parallel or opposed spins.", "Band gap (PBEsol): none, so it is a metal. The density of states at the Fermi level, averaged over about 0.1 eV, is 0.72 per eV per atom."]}, "run_times": {"this_calculation": ["PBEsol single point, 16 runs: from 4 s (4 atoms, 9×9×9 k-mesh, spin-polarised, light settings) to 21 s (8 atoms, 432 k-points, spin-polarised, light settings) on 4 vCPUs, summing to 2.3 min.", "PBEsol relaxation, 2 runs (4 atoms): 6 s (9×9×9 k-mesh, 5 steps) and 10 s (16×16×16 k-mesh, 4 steps) on 4 vCPUs.", "PBEsol single point with band energies (4 atoms, 9×9×9 k-mesh, bands at 145 k-points): 5 s on 4 vCPUs (AMD EPYC).", "Together these used 11 vCPU-minutes."]}}